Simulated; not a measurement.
{"formula": "MgFe3Ru3P4", "space_group": "P-6m2", "property": "Bader charges", "method": {"name": "r²SCAN, with Bader's analysis of the density", "program": "our DFT code", "known_error": "In our tests on over 100 crystals, our DFT code's and VASP's mean charges of an element differed by 0.01 e in the median, and by about 0.3 e at most, in perchlorates, where our DFT code's match a calculation with all the electrons."}, "notes": ["Sites are numbered by element in the order of the structure's list, and are given only where an element's atoms differ by 0.05 e or more.", "A Bader charge is not an oxidation state: in a salt it's usually smaller, and in an alloy it also counts how the atoms share the space.", "Our own script averages the atoms' charges, and gives any maximum of the density on a bond between two like atoms of a non-metal or metalloid to those atoms.", "Electrons between the atoms, as in an electride, count as an atom's unless the density has a maximum there.", "The remaining notes are on the crystal's structure and ground state.", "r²SCAN puts the magnetic metals Cr, Fe and Co too low in energy beside many of their compounds, so one that has been made can seem unstable, most of all where that element is among its competing phases.", "r²SCAN can give a metal moments that are too large, or that the real one lacks, and can choose the wrong order."], "caution": "The crystal's structure or ground state is in some doubt; see the notes after the results.", "values": {"mean_charges_e": {"Mg": 1.67, "Fe": 0.37, "Ru": 0.04, "P": -0.72}, "charges_of_unlike_sites_e": {"P1": -0.67, "P2": -0.74}, "mean_basin_volumes_Å3": {"Mg": 5.6, "Fe": 11.0, "Ru": 14.0, "P": 15.2}}, "structure": {"cell": {"a": 6.88, "c": 3.451}, "sites": [["Mg", "1a", 0, 0, 0], ["Fe", "3k", 0.1976, 0.8024, 0.5], ["Ru", "3j", 0.5328, 0.4672, 0], ["P", "1c", "1/3", "2/3", 0], ["P", "3k", 0.8185, 0.1815, 0.5]], "relaxed_in": "r²SCAN", "starting_structure": "a calculated one from the Open Quantum Materials Database"}, "ground_state": {"method": "r²SCAN", "program": "our DFT code", "energy_above_hull_meV_per_atom": 87, "magnetic_order": "antiferromagnetic"}, "notes_on_the_results": {"notes": ["The remaining notes are on the crystal's structure and ground state.", "A non-collinear magnetic order, of which none was calculated, is likely to be lower.", "In its magnetic order, a distortion strains the crystal by up to 0.5% and shifts atoms by up to 0.02 Å, which is averaged out in the structure that is given."]}, "run_times": {"this_property": ["Our DFT code, r²SCAN single point with Bader charges (22 atoms, 300 k-points, spin-polarised): 54 s on 16 vCPUs (AMD EPYC)."]}}